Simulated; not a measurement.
{"formula": "Na", "space_group": "Im-3m", "property": "relaxed structure and ground state", "method": {"name": "LAK", "program": "VASP 6.6.1", "in_general": "The crystal is relaxed with density functional theory in VASP, a plane-wave PAW code, using LAK, a meta-GGA functional, with spin. DFT starts from a learned potential's guess (PET-MAD or PET-OMat) where that lies near the starting structure, and from the starting structure too where the guess goes far. A few collinear magnetic orders are tried wherever a moment survives, and the relaxation keeps the starting symmetry unless such an order lowers it. All this is at 0 K, for perfectly ordered crystals, without zero-point energy, spin–orbit coupling, a Hubbard U or long-range dispersion forces. VASP gives the energies, forces and stresses, and our own optimiser moves the atoms and the cell, with the stress corrected for the finite cutoff."}, "structure": {"cell": {"a": 4.199}, "sites": [["Na", "2a", 0, 0, 0]], "relaxed_in": "LAK", "starting_structure": "a measured one from the Crystallography Open Database", "before_relaxation": {"space_group": "Im-3m", "cell": {"a": 4.235}, "sites": [["Na", "2a", 0, 0, 0]]}}, "values": {"volume_Å3_per_atom": 37.03, "density_g_per_cm3": 1.03, "formation_energy_eV_per_atom": 0.0, "band_gap_eV": 0.0, "magnetic_order": "none"}, "measured": ["Measured at 78 K: a = 4.235 Å (Barrett, Acta Crystallographica, 1956; COD 9011002). The relaxed volume is 2.5% smaller."], "notes_on_the_results": {"notes": ["Relaxed Na: space group Im-3m, 1 atom in the primitive cell, 37.03 Å³ per atom, 1.03 g/cm³", "Neighbours: Na has 14 Na (8 at 3.64 and 6 at 4.20 Å).", "Formation energy: 0.000 eV per atom, from bcc Na (space group Im-3m).", "Magnetism: no moments survive from a start with parallel spins. The first, coarse run had moments, which died in the relaxation.", "Band gap (LAK): none, so it is a metal. The density of states at the Fermi level, averaged over about 0.1 eV, is 0.43 per eV per atom."]}, "run_times": {"this_calculation": ["VASP, LAK single point (1 atom, 5×5×5 k-mesh, spin-polarised, light settings): 14 s on 4 vCPUs (AMD EPYC).", "The learned potential PET-OMat, finite-difference Hessian to precondition DFT's relaxation, 3 runs (1 atom): 9 to 10 s each on 4 vCPUs (Intel Xeon), summing to 28 s.", "VASP, LAK relaxation, 3 runs (1 atom): from 66 s (15×15×15 k-mesh, 3 steps) to 2.1 min (11×11×11 k-mesh, spin-polarised, 4 steps) on 4 vCPUs (AMD EPYC), summing to 5.2 min.", "VASP, LAK single point with band energies (1 atom, 11×11×11 k-mesh, bands at 132 k-points): 37 s on 4 vCPUs (AMD EPYC).", "Together these used 26 vCPU-minutes."]}}